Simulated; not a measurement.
{"formula": "TiNb3Cr8", "space_group": "P3m1", "property": "Bader charges", "method": {"name": "r²SCAN, with Bader's analysis of the density", "program": "our DFT code", "known_error": "In our tests on over 100 crystals, our DFT code's and VASP's mean charges of an element differed by 0.01 e in the median, and by about 0.3 e at most, in perchlorates, where our DFT code's match a calculation with all the electrons."}, "notes": ["Sites are numbered by element in the order of the structure's list, and are given only where an element's atoms differ by 0.05 e or more.", "A Bader charge is not an oxidation state: in a salt it's usually smaller, and in an alloy it also counts how the atoms share the space.", "Our own script averages the atoms' charges, and gives any maximum of the density on a bond between two like atoms of a non-metal or metalloid to those atoms.", "Electrons between the atoms, as in an electride, count as an atom's unless the density has a maximum there.", "The remaining notes are on the crystal's structure and ground state.", "r²SCAN puts the magnetic metals Cr, Fe and Co too low in energy beside many of their compounds, so one that has been made can seem unstable, most of all where that element is among its competing phases."], "caution": "The crystal's structure or ground state is in some doubt; see the notes after the results.", "values": {"mean_charges_e": {"Ti": 1.33, "Nb": 0.75, "Cr": -0.45}, "charges_of_unlike_sites_e": {"Nb1": 0.75, "Nb2": 0.78, "Nb3": 0.71, "Cr1": -0.41, "Cr2": -0.51, "Cr3": -0.47, "Cr4": -0.42}, "mean_basin_volumes_Å3": {"Ti": 10.2, "Nb": 15.0, "Cr": 13.6}}, "structure": {"cell": {"a": 4.865, "c": 8.011}, "sites": [["Ti", "1a", 0, 0, 0], ["Nb", "1a", 0, 0, 0.3773], ["Nb", "1b", "1/3", "2/3", 0.4988], ["Nb", "1b", "1/3", "2/3", 0.8809], ["Cr", "1c", "2/3", "1/3", 0.4392], ["Cr", "1c", "2/3", "1/3", 0.9386], ["Cr", "3d", 0.4974, 0.5026, 0.1879], ["Cr", "3d", 0.8366, 0.1634, 0.6904]], "relaxed_in": "r²SCAN", "starting_structure": "a calculated one from the Alexandria database"}, "ground_state": {"method": "r²SCAN", "program": "our DFT code", "energy_above_hull_meV_per_atom": 140, "magnetic_order": "ferrimagnetic", "kind_of_order_is_decided_in_this_method": false}, "notes_on_the_results": {"notes": ["The remaining notes are on the crystal's structure and ground state.", "DFT often gives a metal weak moments that the real one lacks, so this one's may not be real."]}, "run_times": {"this_property": ["Our DFT code, r²SCAN single point with Bader charges (12 atoms, 600 k-points, spin-polarised): 66 s on 16 vCPUs (AMD EPYC)."]}}